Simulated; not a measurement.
{"fragment": "cyclo[CH(O)CHCH2CH2CHCH]", "formula": "C6H8O", "face": "Ir(111)", "about": "Part of a network of reactions for the thermal atomic layer deposition of Ir on itself. The slab was cut from the crystal at rev-vdW-DF2's lattice (a = 3.859 Å), and is 11.1 Å thick, with its lowest 67% of atoms held. In rev-vdW-DF2's tests of this slab with Cl, CO and an adatom, a finer k-mesh than the energies' moved an energy of adsorption by up to 0.02 eV (1.0%), a wider cell (where the site was the same) by 0.05 eV (2.3%), and more held layers by 0.06 eV (2.9%), where the percentages are of those energies' mean size.", "method": "Plane-wave PAW DFT. rev-vdW-DF2 made the structures and vibrations, from starts that learned potentials proposed, and r²SCAN+rVV10, optB88-vdW and RPBE are single points on those structures. optB88-vdW is close kin to rev-vdW-DF2, so their agreement shows little, and RPBE has no dispersion, so it binds large fragments too weakly. A star marks what is adsorbed. Each fragment is alone in its cell on a clean face, where a film that grows is crowded and rough. Energies are electronic, with no zero-point energy unless they say so. The slab is Ir96, with its lowest 64 atoms held, in a cell of 1.03 nm² by 27.5 Å, with a dipole correction. Its k-mesh is 2×2 shifted for structures and 3×3 shifted for energies, which are extrapolated from a Gaussian smearing of 0.2 eV. Each energy had a search for lower electronic states. rev-vdW-DF2's also tested for a magnet, and the other methods have spin only where it found one. Free molecules and solids were relaxed in rev-vdW-DF2 too, in cells and meshes of their own, and each method has one cutoff for them and the slab. Atoms count as bonded within 1.22 times the sum of their covalent radii plus 0.1 Å, and hollows of different stacking aren't told apart. Wavenumbers are with the slab held still, so by the reduced mass the stretch of a bond to one of its atoms is too low, by up to about half where that atom is much the lighter.", "search": "The learned potential PET-MAD relaxed 112 starts, which were made by docking it at random sites. It then tried 96 changes to the lowest. Another learned potential relaxed 144 more starts. DFT relaxed 2 of the proposed structures.", "known_errors": ["Against 9 binding energies of H, O and small molecules on Ru, Rh and Ir, derived from measurements, the mean absolute error was 0.33 eV (29% of the mean size) in rev-vdW-DF2, 0.49 (43%) in r²SCAN+rVV10, 0.33 (29%) in optB88-vdW and 0.29 (25%) in RPBE. In rev-vdW-DF2, all of them were too strong. RPBE's error is mostly that of NH₃ and two alkanes, which it binds too weakly or not at all. In rev-vdW-DF2, 7 differences between them of over 0.2 eV (0.61 on average) were 25% off, and 100% had the right sign. So rev-vdW-DF2 missed our pass mark (0.2 eV and 25%, with differences under 50% off and 85% right in sign). Trends between faces are barely tested. No measured case had a halogen, a precursor or a large ligand, or was on Mo or a compound.", "A random 75 early fragments were searched again, about three times as hard and from another seed. In rev-vdW-DF2 that found a state over 0.1 eV lower (3% of a mean formation energy) in 6 of them, by at most 0.8 eV. The larger ones among them had had about 50 to 65 starts on PET-MAD, where later ones have 112."], "first_starts_that_became_something_else_on_PET-MAD": {"cyclo[C(O)CHCH2CH2CHCH]* + H*": 24, "[CH]1[CH][CH]2[O][CH]2[CH2][CH2]1*": 8, "cyclo[CH(CHO)CH2CH2CHCH]*": 4, "cyclo[CCH(O)CHCH2CH2CH]* + H*": 3, "others": 10}, "formation_energy_eV": {"reaction": "H2O(g) + 6 CH4(g) → cyclo[CH(O)CHCH2CH2CHCH]* + 9 H2(g)", "rev-vdW-DF2": 5.02, "r²SCAN+rVV10": 5.42, "optB88-vdW": 5.04, "RPBE": 7.8, "range": "2.78 eV, 48% of their mean size (0.40 eV without RPBE)", "signs": "agree"}, "in_rev-vdW-DF2": {"bonded": "O to 1 Ir; C to 1 Ir (×3)", "bonds_to_the_slab_Å": {"O1–Ir(s)": [1.98], "C4–Ir(s)": [2.17], "C6–Ir(s)": [2.23], "C14–Ir(s)": [2.13]}, "own_bonds_Å": {"O1–C2": 1.41, "C2–C4": 1.51, "C4–C6": 1.42, "C6–C8": 1.51, "C8–H10": 1.14, "C8–C11": 1.53, "C2–C14": 1.54, "C11–C14": 1.52}, "bader_charge_e": -0.43, "bader_charges_e": {"O1": -0.92, "C2": 0.54, "C4": -0.08, "C6": -0.08, "C8": 0.02, "C11": 0.04, "C14": -0.1}, "work_function_eV": {"clean": 5.75, "with_it": 4.7}, "d_band_centre_of_the_bonded_atoms_when_clean_eV": -2.13, "largest_move_of_a_slab_atom_Å": 0.25, "wavenumbers_cm-1": "116 122 126 230 255 346 391 416 461 468 497 541 663 705 796 818 839 882 906 939 972 1024 1035 1062 1066 1096 1122 1174 1214 1256 1263 1290 1300 1327 1390 1415 1430 2396 2805 2875 2920 2940 2947 3011 3023", "poses_and_their_eV_above_it_on_the_structures_mesh": [["O to 1 Ir; C to 1 Ir (×3)", 0.0], ["O to 1 Ir; C to 1 Ir (×3)", 0.02]], "structure_Å": "O1 0.00 0.00 2.02; C2 0.10 -1.26 2.62; H3 0.04 -1.07 3.72; C4 1.45 -1.88 2.32; H5 2.31 -1.25 2.60; C6 1.61 -3.29 2.32; H7 2.61 -3.69 2.52; C8 0.48 -4.21 2.72; H9 0.81 -4.82 3.57; H10 0.31 -5.04 1.95; C11 -0.85 -3.51 3.02; H12 -1.69 -4.20 2.83; H13 -0.88 -3.26 4.10; C14 -1.04 -2.22 2.24; H15 -1.99 -1.74 2.53; Ir(s) 0.20 -0.03 0.05; Ir(s) 1.61 -2.47 0.25; Ir(s) -1.18 -2.45 0.12"}, "run_times": ["a search for a fragment's poses with the learned potential PET-MAD (111 atoms): 801 s on 16 vCPUs (AMD EPYC).", "relaxations with a learned potential, and not DFT (111 atoms): 22 s on one shared H100.", "rev-vdW-DF2 relaxation of a slab, 3 runs (96 to 111 atoms): 58 to 203 s each on 16 vCPUs (AMD EPYC).", "rev-vdW-DF2 single point on a slab, with a search for lower electronic states, 3 runs (96 to 111 atoms): 30 to 681 s each on 16 vCPUs (AMD EPYC).", "r²SCAN+rVV10 single point on a slab, with a search for lower electronic states, 2 runs (96 to 111 atoms): 206 to 361 s each on 16 vCPUs (AMD EPYC).", "optB88-vdW single point on a slab, with a search for lower electronic states, 2 runs (96 to 111 atoms): 52 to 104 s each on 16 vCPUs (AMD EPYC).", "RPBE single point on a slab, with a search for lower electronic states, 2 runs (96 to 111 atoms): 39 to 85 s each on 16 vCPUs (AMD EPYC).", "rev-vdW-DF2 force constants of an adsorbate by finite differences in the DFT code, 3 runs (111 atoms): 859 to 964 s each on 16 vCPUs (AMD EPYC)."]}